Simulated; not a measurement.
{"material": "La₀.₅Y₀.₅ScO₃/SrZr₀.₅Sn₀.₅O₃ on SrZr₀.₅Sn₀.₅O₃(001)", "family": "junctions of perovskite oxides", "design": {"substrate": "SrZr0.5Sn0.5O3", "face": "001", "first": "La0.5Y0.5ScO3", "second": "SrZr0.5Sn0.5O3"}, "junction": "La₀.₅Y₀.₅ScO₃/SrZr₀.₅Sn₀.₅O₃ on SrZr₀.₅Sn₀.₅O₃(001)", "structure": "perovskite", "substrate": "SrZr₀.₅Sn₀.₅O₃", "face": "(001)", "method": {"program": "dft", "version": "0.2.0 for most permittivities and relaxations of superlattices", "settings": "PAW at 520 eV. Each layer is relaxed in r²SCAN as a strained bulk crystal. Its band edges are those of a dielectric-dependent hybrid, which is PBE0 with its share of exact exchange set once to the inverse of the layer's electronic permittivity in r²SCAN. r²SCAN adds the shifts from a finer k-mesh and from spin–orbit coupling. The potentials at the atoms of an r²SCAN superlattice line up the two layers, whose middles are held while the interfaces relax, and the barriers are the mean of its two interfaces'."}, "check_against_measurements": {"summary": "The barrier for holes was compared with five measured junctions (Schafranek et al., 2011; Treske et al., 2015; Baniecki et al., 2017; Kim et al., 2019; Hoffmann et al., 2026), which are too few for a verdict. Two of the five are photoemission values that their authors think 0.3 and 0.4 eV too small, and two more junctions were left out since laboratories disagree. Its mean error was 0.58 eV in a value, more than the measured values' mean size of 0.34 eV, and 0.43 eV in a change between two junctions, which beats predicting no change (0.73 eV) only through one of the five. Two barriers calculated as 1.1 eV were measured as 0.16 and 0.30 eV, and one calculated as −0.54 eV as 0.15 eV. HSE06, which hadn't been chosen beforehand, did better on the same five, with 0.37 eV in a value and 0.16 eV in a change. The barrier for electrons did worse than predicting no change, with a mean error of 1.2 eV on six junctions, whose values were derived from valence offsets and gaps, or from tunnelling fits that their authors call underestimates (Kim et al., 2017 and 2019; Cho et al., 2021). Alloys and the gaps are unchecked.", "properties": {"barrier for holes": {"bar": "missed, with too few cases, an error in a change of 0.43 eV, against a bar of 0.35 and 0.73 for predicting no change, and an error in a value of 0.58 eV, against a bar of 0.17", "least_change_taken_as_resolved": "0.75 eV"}}, "failed": {"barrier for electrons": "an error in a change of 0.83 eV, against a bar of 0.13 and 0.27 for predicting no change"}}, "warnings": "An alloy is one small ordered cell, the interfaces are undoped, and the atoms don't vibrate. Whether a layer could be grown, or would relax its strain, separate or take another structure, is untested. Each bulk layer keeps a centre of inversion, so a ferroelectric is calculated unpolarised. The superlattice's free planes can polarise. In five junctions with a titanate, barring their moves in the plane changed the r²SCAN line-up by up to 0.05 eV. Relaxed in the DFT code's r²SCAN, eleven alloys' lattice constants lay from 0.1% below to 0.8% above the interpolated ones, so an alloy's strains can be out by that much. Two B cations in equal amounts are in rock-salt order, whose gap may be far from a random alloy's. The layers share an AO plane at one interface and a BO₂ plane at the other, and the barriers are the mean of the two. Those planes leave no charge even where the cations' valences differ, so any electron gas is left out.", "definitions": "The barrier for electrons is the second layer's conduction edge less the first's, and that for holes is the first's valence edge less the second's. Of the four methods, the last is the result, and the only one that the check against measurements speaks of. The substrate only sets the lattice in the plane. Strain is positive under tension, against a lattice that in an alloy is interpolated linearly between calculated ones.", "barriers_from_the_first_layer_into_the_second_eV": {"r²SCAN": {"electrons": 0.024, "holes": 0.481}, "HSE06": {"electrons": -0.271, "holes": 0.566}, "dielectric-dependent hybrid": {"electrons": -0.151, "holes": 0.732}, "that hybrid with spin–orbit coupling": {"electrons": -0.152, "holes": 0.738}}, "calculated_alignment": "staggered (type II)", "layers": [{"material": "La₀.₅Y₀.₅ScO₃", "is_an_ordered_model_of_an_alloy": true, "strains_along_the_cell_vectors_in_the_plane_percent": [2.03, 2.03], "principal_strains_in_the_plane_percent": [2.03, 2.03], "strain_along_the_growth_percent": -1.38, "mean_bonds_A": {"Sc–O": 2.123}, "mean_B_O_B_angles_degrees": {"in the plane": 145.5, "across the plane": 140.2}, "electronic_permittivity_r2scan": 4.5, "share_of_exact_exchange": 0.222, "orbitals_of_the_edges_r2scan": {"valence": {"O 2p": 0.983, "La 5d": 0.006}, "conduction": {"O 2p": 0.036, "Sc 3d": 0.691, "La 5d": 0.092, "La 4f": 0.151, "Y 4d": 0.029}}, "gap_eV": {"r²SCAN": 4.374, "HSE06": 5.653, "dielectric-dependent hybrid": 6.119, "that hybrid with spin–orbit coupling": 6.118}, "structure_before_relaxing_A": {"symbols": ["O", "O", "O", "O", "O", "O", "O", "O", "O", "O", "O", "O", "Sc", "Sc", "Sc", "Sc", "La", "Y", "La", "Y"], "cell": [[5.768, 0.0, 0.0], [0.0, 5.768, 0.0], [0.0, 0.0, 7.898974]], "positions": [[1.2978, 1.5862, -0.197463], [4.1818, 1.2978, 0.197463], [1.5862, 4.4702, -0.197463], [4.4702, 4.1818, 0.197463], [0.288416, 0.0, 1.974744], [2.595584, 2.884, 1.974744], [1.2978, 1.5862, 4.14695], [4.1818, 1.2978, 3.752024], [1.5862, 4.4702, 4.14695], [4.4702, 4.1818, 3.752024], [-0.288416, 0.0, 5.924231], [3.172416, 2.884, 5.924231], [0.0, 0.0, 0.0], [2.884, 2.884, 0.0], [0.0, 0.0, 3.949487], [2.884, 2.884, 3.949487], [2.884, 0.0, 1.974744], [0.0, 2.884, 1.974744], [2.884, 0.0, 5.924231], [0.0, 2.884, 5.924231]]}, "structure_after_relaxing_A": {"symbols": ["O", "O", "O", "O", "O", "O", "O", "O", "O", "O", "O", "O", "Sc", "Sc", "Sc", "Sc", "La", "Y", "La", "Y"], "cell": [[5.768, 0.0, 0.0], [0.0, 5.768, 0.0], [0.0, 0.0, 7.88472]], "positions": [[1.115356, 1.78188, 7.389932], [4.036022, 1.145894, 0.411178], [1.731978, 4.622106, 7.473542], [4.652644, 3.98612, 0.494788], [0.582006, 0.350115, 1.97118], [2.157769, 3.068192, 1.97118], [1.115356, 1.78188, 4.437148], [4.036022, 1.145894, 3.531182], [1.731978, 4.622106, 4.353538], [4.652644, 3.98612, 3.447572], [5.185994, -0.350115, 5.91354], [3.610231, 2.699808, 5.91354], [-0.0, -0.0, -0.0], [2.884, 2.884, -0.0], [-0.0, -0.0, 3.94236], [2.884, 2.884, 3.94236], [2.921763, -0.274835, 1.97118], [-0.05935, 2.590236, 1.97118], [2.846237, 0.274835, 5.91354], [0.05935, 3.177764, 5.91354]]}}, {"material": "SrZr₀.₅Sn₀.₅O₃", "is_an_ordered_model_of_an_alloy": true, "strains_along_the_cell_vectors_in_the_plane_percent": [0.0, 0.0], "principal_strains_in_the_plane_percent": [0.0, 0.0], "strain_along_the_growth_percent": -0.05, "mean_bonds_A": {"Zr–O": 2.089, "Sn–O": 2.063}, "mean_B_O_B_angles_degrees": {"in the plane": 158.5, "across the plane": 158.0}, "electronic_permittivity_r2scan": 4.01, "share_of_exact_exchange": 0.249, "orbitals_of_the_edges_r2scan": {"valence": {"O 2p": 0.987}, "conduction": {"O 2s": 0.121, "O 2p": 0.113, "Zr 5s": 0.013, "Zr 4d": 0.431, "Sn 5s": 0.32}}, "gap_eV": {"r²SCAN": 4.879, "HSE06": 5.948, "dielectric-dependent hybrid": 6.7, "that hybrid with spin–orbit coupling": 6.703}, "structure_before_relaxing_A": {"symbols": ["O", "O", "O", "O", "O", "O", "O", "O", "O", "O", "O", "O", "Zr", "Sn", "Sn", "Zr", "Sr", "Sr", "Sr", "Sr"], "cell": [[5.768, 0.0, 0.0], [0.0, 5.768, 0.0], [0.0, 0.0, 8.157]], "positions": [[1.2978, 1.5862, -0.20393], [4.1818, 1.2978, 0.20393], [1.5862, 4.4702, -0.20393], [4.4702, 4.1818, 0.20393], [0.288394, 0.0, 2.03925], [2.595606, 2.884, 2.03925], [1.2978, 1.5862, 4.28243], [4.1818, 1.2978, 3.87457], [1.5862, 4.4702, 4.28243], [4.4702, 4.1818, 3.87457], [-0.288394, 0.0, 6.11775], [3.172394, 2.884, 6.11775], [0.0, 0.0, 0.0], [2.884, 2.884, 0.0], [0.0, 0.0, 4.0785], [2.884, 2.884, 4.0785], [2.884, 0.0, 2.03925], [0.0, 2.884, 2.03925], [2.884, 0.0, 6.11775], [0.0, 2.884, 6.11775]]}, "structure_after_relaxing_A": {"symbols": ["O", "O", "O", "O", "O", "O", "O", "O", "O", "O", "O", "O", "Zr", "Sn", "Sn", "Zr", "Sr", "Sr", "Sr", "Sr"], "cell": [[5.768, 0.0, 0.0], [0.0, 5.768, 0.0], [-0.006805, 0.0, 8.152846]], "positions": [[1.263969, 1.632465, 7.862575], [4.131867, 1.267643, 0.286147], [1.629328, 4.500357, 7.8667], [4.497226, 4.135535, 0.290272], [0.38661, 0.079028, 2.051877], [2.493987, 2.963028, 2.024547], [1.244465, 1.616357, 4.36257], [4.151371, 1.251535, 3.786151], [1.609824, 4.516465, 4.366695], [4.51673, 4.151643, 3.790277], [5.374585, -0.079028, 6.10097], [3.267208, 2.804972, 6.1283], [-0.0, -0.0, 0.0], [2.884, 2.884, -0.0], [-0.003402, -0.0, 4.076423], [2.880598, 2.884, 4.076423], [2.913039, -0.14629, 2.034009], [-0.032441, 2.73771, 2.042415], [2.848156, 0.14629, 6.118838], [0.025637, 3.03029, 6.110432]]}}], "superlattice": {"thicknesses_A": {"La₀.₅Y₀.₅ScO₃": 21.7, "SrZr₀.₅Sn₀.₅O₃": 26.5}, "atoms_held": [1, 3, 6, 8, 11, 14, 17, 20, 23, 26, 29, 31, 34, 36, 39, 42, 45, 48, 51, 53, 56, 59, 63, 66, 70, 73, 76, 79, 82, 85, 89, 92, 95, 98, 102, 105, 108, 111, 115, 118], "structure_before_relaxing_A": {"symbols": ["O", "O", "O", "O", "O", "O", "O", "O", "O", "O", "O", "O", "O", "O", "O", "O", "O", "O", "O", "O", "O", "O", "O", "O", "O", "O", "O", "O", "O", "O", "O", "O", "O", "Sc", "Sc", "Sc", "Sc", "Sc", "Sc", "Sc", "Sc", "Sc", "Sc", "Sc", "La", "La", "La", "Y", "Y", "Y", "La", "La", "Y", "Y", "Y", "O", "O", "O", "O", "O", "O", "O", "O", "O", "O", "O", "O", "O", "O", "O", "O", "O", "O", "O", "O", "O", "O", "O", "O", "O", "O", "O", "O", "O", "O", "O", "O", "O", "O", "O", "O", "O", "O", "O", "Zr", "Zr", "Zr", "Sn", "Sn", "Sn", "Sn", "Sn", "Sn", "Sn", "Zr", "Zr", "Zr", "Sr", "Sr", "Sr", "Sr", "Sr", "Sr", "Sr", "Sr", "Sr", "Sr", "Sr", "Sr", "Sr"], "cell": [[5.768, 0.0, 0.0], [0.0, 5.768, 0.0], [-0.022116, 0.0, 48.17973]], "positions": [[1.09324, 1.78188, 47.684942], [1.115356, 1.78188, 7.389932], [1.115356, 1.78188, 15.274652], [4.036022, 1.145894, 8.295898], [4.036022, 1.145894, 16.180618], [1.709862, 4.622106, 47.768552], [1.731978, 4.622106, 7.473542], [1.731978, 4.622106, 15.358262], [4.652644, 3.98612, 8.379508], [4.652644, 3.98612, 16.264228], [0.582006, 0.350115, 1.97118], [0.582006, 0.350115, 9.8559], [0.582006, 0.350115, 17.74062], [2.157769, 3.068192, 1.97118], [2.157769, 3.068192, 9.8559], [2.157769, 3.068192, 17.74062], [1.115356, 1.78188, 4.437148], [1.115356, 1.78188, 12.321868], [1.115356, 1.78188, 20.206588], [4.036022, 1.145894, 3.531182], [4.036022, 1.145894, 11.415902], [4.036022, 1.145894, 19.300622], [1.731978, 4.622106, 4.353538], [1.731978, 4.622106, 12.238258], [1.731978, 4.622106, 20.122978], [4.652644, 3.98612, 3.447572], [4.652644, 3.98612, 11.332292], [4.652644, 3.98612, 19.217012], [5.185994, 5.417885, 5.91354], [5.185994, 5.417885, 13.79826], [3.610231, 2.699808, 5.91354], [3.610231, 2.699808, 13.79826], [3.610231, 2.699808, 21.68298], [0.0, -0.0, 0.0], [0.0, -0.0, 7.88472], [0.0, -0.0, 15.76944], [2.884, 2.884, 7.88472], [2.884, 2.884, 15.76944], [0.0, -0.0, 3.94236], [0.0, -0.0, 11.82708], [0.0, -0.0, 19.7118], [2.884, 2.884, 3.94236], [2.884, 2.884, 11.82708], [2.884, 2.884, 19.7118], [2.921763, 5.493165, 1.97118], [2.921763, 5.493165, 9.8559], [2.921763, 5.493165, 17.74062], [5.70865, 2.590236, 1.97118], [5.70865, 2.590236, 9.8559], [5.70865, 2.590236, 17.74062], [2.846237, 0.274835, 5.91354], [2.846237, 0.274835, 13.79826], [0.05935, 3.177764, 5.91354], [0.05935, 3.177764, 13.79826], [0.05935, 3.177764, 21.68298], [1.269073, 1.632465, 23.43092], [1.262268, 1.632465, 31.583766], [1.255463, 1.632465, 39.736612], [4.130166, 1.267643, 24.007338], [4.123361, 1.267643, 32.160184], [4.116556, 1.267643, 40.31303], [4.131867, 1.267643, 0.286147], [1.634432, 4.500357, 23.435045], [1.627627, 4.500357, 31.587891], [1.620822, 4.500357, 39.740737], [4.495525, 4.135535, 24.011463], [4.48872, 4.135535, 32.164309], [4.481915, 4.135535, 40.317155], [4.497226, 4.135535, 0.290272], [0.384909, 0.079028, 25.773068], [0.378104, 0.079028, 33.925914], [0.371299, 0.079028, 42.07876], [2.492286, 2.963028, 25.745738], [2.485481, 2.963028, 33.898584], [2.478676, 2.963028, 42.05143], [1.242764, 1.616357, 28.083761], [1.235959, 1.616357, 36.236607], [1.229154, 1.616357, 44.389453], [4.14967, 1.251535, 27.507342], [4.142865, 1.251535, 35.660188], [4.13606, 1.251535, 43.813034], [1.608123, 4.516465, 28.087886], [1.601318, 4.516465, 36.240732], [1.594513, 4.516465, 44.393578], [4.515029, 4.151643, 27.511468], [4.508224, 4.151643, 35.664314], [4.501419, 4.151643, 43.81716], [5.379689, 5.688972, 21.669315], [5.372884, 5.688972, 29.822161], [5.366079, 5.688972, 37.975007], [5.359274, 5.688972, 46.127853], [3.265507, 2.804972, 29.849491], [3.258702, 2.804972, 38.002337], [3.251897, 2.804972, 46.155183], [-0.001701, -0.0, 23.721191], [-0.008506, -0.0, 31.874037], [-0.015311, -0.0, 40.026883], [2.882299, 2.884, 23.721191], [2.875494, 2.884, 31.874037], [2.868689, 2.884, 40.026883], [2.884, 2.884, -0.0], [-0.005103, -0.0, 27.797614], [-0.011908, -0.0, 35.95046], [-0.018713, -0.0, 44.103306], [2.878897, 2.884, 27.797614], [2.872092, 2.884, 35.95046], [2.865287, 2.884, 44.103306], [2.911338, 5.62171, 25.7552], [2.904533, 5.62171, 33.908046], [2.897728, 5.62171, 42.060892], [5.733858, 2.73771, 25.763606], [5.727053, 2.73771, 33.916452], [5.720248, 2.73771, 42.069298], [2.85326, 0.14629, 21.687183], [2.846455, 0.14629, 29.840029], [2.83965, 0.14629, 37.992875], [2.832845, 0.14629, 46.145721], [0.023936, 3.03029, 29.831623], [0.017131, 3.03029, 37.984469], [0.010326, 3.03029, 46.137315]]}, "structure_after_relaxing_A": {"symbols": ["O", "O", "O", "O", "O", "O", "O", "O", "O", "O", "O", "O", "O", "O", "O", "O", "O", "O", "O", "O", "O", "O", "O", "O", "O", "O", "O", "O", "O", "O", "O", "O", "O", "Sc", "Sc", "Sc", "Sc", "Sc", "Sc", "Sc", "Sc", "Sc", "Sc", "Sc", "La", "La", "La", "Y", "Y", "Y", "La", "La", "Y", "Y", "Y", "O", "O", "O", "O", "O", "O", "O", "O", "O", "O", "O", "O", "O", "O", "O", "O", "O", "O", "O", "O", "O", "O", "O", "O", "O", "O", "O", "O", "O", "O", "O", "O", "O", "O", "O", "O", "O", "O", "O", "Zr", "Zr", "Zr", "Sn", "Sn", "Sn", "Sn", "Sn", "Sn", "Sn", "Zr", "Zr", "Zr", "Sr", "Sr", "Sr", "Sr", "Sr", "Sr", "Sr", "Sr", "Sr", "Sr", "Sr", "Sr", "Sr"], "cell": [[5.768, 0.0, 0.0], [0.0, 5.768, 0.0], [-0.022116, 0.0, 48.17973]], "positions": [[1.179569, 1.735732, 47.8666], [1.115356, 1.78188, 7.389932], [1.115519, 1.777096, 15.267596], [4.036022, 1.145894, 8.295898], [4.02499, 1.138115, 16.183165], [1.741835, 4.627055, 47.896285], [1.731978, 4.622106, 7.473542], [1.726305, 4.619278, 15.35866], [4.652644, 3.98612, 8.379508], [4.641117, 3.991459, 16.302696], [0.548967, 0.322472, 1.979926], [0.582006, 0.350115, 9.8559], [0.584933, 0.352761, 17.746531], [2.189796, 3.042742, 1.9683], [2.157769, 3.068192, 9.8559], [2.158661, 3.065965, 17.750214], [1.12064, 1.784551, 4.427895], [1.115356, 1.78188, 12.321868], [1.077503, 1.800077, 20.181072], [4.038508, 1.151583, 3.529023], [4.036022, 1.145894, 11.415902], [4.052676, 1.184437, 19.285169], [1.747232, 4.629961, 4.331249], [1.731978, 4.622106, 12.238258], [1.641371, 4.552133, 20.129057], [4.656883, 3.97935, 3.434652], [4.652644, 3.98612, 11.332292], [4.640131, 3.990929, 19.300077], [5.18589, 5.411038, 5.911456], [5.185994, 5.417885, 13.79826], [3.613464, 2.69954, 5.912809], [3.610231, 2.699808, 13.79826], [3.571814, 2.785303, 21.742473], [0.048754, 0.008002, -0.050296], [0.0, 0.0, 7.88472], [-0.001469, 0.004819, 15.776543], [2.884, 2.884, 7.88472], [2.876423, 2.883327, 15.780219], [-0.005962, -0.010946, 3.937102], [0.0, 0.0, 11.82708], [0.006263, 0.026213, 19.719423], [2.901708, 2.896406, 3.951003], [2.884, 2.884, 11.82708], [2.849848, 2.875787, 19.729833], [2.899926, 5.541016, 1.950453], [2.921763, 5.493165, 9.8559], [2.921547, 5.497486, 17.759964], [5.687335, 2.557764, 1.950734], [5.70865, 2.590236, 9.8559], [5.691702, 2.595997, 17.787205], [2.844169, 0.27594, 5.909649], [2.846237, 0.274835, 13.79826], [0.063411, 3.170426, 5.914069], [0.05935, 3.177764, 13.79826], [0.070975, 3.234381, 21.56737], [1.152971, 1.750614, 23.246861], [1.262268, 1.632465, 31.583766], [1.25345, 1.636234, 39.736165], [4.058147, 1.240372, 24.04689], [4.123361, 1.267643, 32.160184], [4.112626, 1.270623, 40.310073], [4.129193, 1.299199, 0.449493], [1.575446, 4.482038, 23.320202], [1.627627, 4.500357, 31.587891], [1.620409, 4.505337, 39.740974], [4.471854, 4.159697, 24.105658], [4.48872, 4.135535, 32.164309], [4.480733, 4.137831, 40.315053], [4.567916, 4.051346, 0.462657], [0.416385, 0.115397, 25.750875], [0.378104, 0.079028, 33.925914], [0.363724, 0.090162, 42.084785], [2.451804, 2.959127, 25.717183], [2.485481, 2.963028, 33.898584], [2.472221, 2.969895, 42.050803], [1.250516, 1.614018, 28.090307], [1.235959, 1.616357, 36.236607], [1.225213, 1.633586, 44.390708], [4.159948, 1.267235, 27.495388], [4.142865, 1.251535, 35.660188], [4.128482, 1.270746, 43.804347], [1.603531, 4.515892, 28.073689], [1.601318, 4.516465, 36.240732], [1.589934, 4.529184, 44.390006], [4.502234, 4.168949, 27.490968], [4.508224, 4.151643, 35.664314], [4.486834, 4.169467, 43.802037], [5.265985, 5.473817, 21.726294], [5.374173, 5.688693, 29.813498], [5.366079, 5.688972, 37.975007], [5.32746, 5.676831, 46.131854], [3.261712, 2.811787, 29.839401], [3.258702, 2.804972, 38.002337], [3.278507, 2.804109, 46.164254], [-0.053288, 0.033787, 23.702961], [-0.008506, 0.0, 31.874037], [-0.017393, 0.003735, 40.03334], [2.883387, 2.906047, 23.684429], [2.875494, 2.884, 31.874037], [2.866326, 2.887948, 40.027165], [2.858587, 2.895536, -0.011963], [-0.00104, 0.00735, 27.783662], [-0.011908, 0.0, 35.95046], [-0.031574, 0.015608, 44.119818], [2.871428, 2.882057, 27.783188], [2.872092, 2.884, 35.95046], [2.861348, 2.901877, 44.097143], [2.919406, 5.602324, 25.786104], [2.904533, 5.62171, 33.908046], [2.891614, 5.633037, 42.060225], [5.718535, 2.751457, 25.754842], [5.727053, 2.73771, 33.916452], [5.715442, 2.744284, 42.074064], [2.834265, 0.235463, 21.681466], [2.845712, 0.143945, 29.840891], [2.83965, 0.14629, 37.992875], [2.825741, 0.187209, 46.102139], [0.022385, 3.03154, 29.831329], [0.017131, 3.03029, 37.984469], [0.007865, 3.070584, 46.134704]]}}, "run_times": ["r²SCAN relaxation of a strained layer in the DFT code, 4 runs (20 atoms): 49 to 76 s each on 16 vCPUs (AMD EPYC, Intel Xeon).", "r²SCAN bands and permittivity of a strained layer in the DFT code, 2 runs (20 atoms): 114 to 128 s each on 16 vCPUs (Intel Xeon).", "r²SCAN, HSE06, dielectric-dependent hybrid and spin–orbit levels of a strained layer in the DFT code, 2 runs (20 atoms): 115 to 130 s each on 16 vCPUs (AMD EPYC).", "r²SCAN relaxation of the superlattice (120 atoms): 241 s on 16 vCPUs (Intel Xeon)."]}